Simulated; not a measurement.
{"formula": "Ca2WO5", "space_group": "C2", "property": "refractive index and optical absorption", "method": {"name": "r²SCAN by independent particles, moved to HSE06's gap, without excitons, local fields, phonons or spin–orbit coupling", "program": "dft", "known_error": "In our tests on 54 crystals with direct gaps over 1.2 eV, it missed the refractive index measured below the gap by 3% on average, while Abbe numbers were about a quarter too high, and absorption near the edge was often only half the measured."}, "notes": ["If p, d or f levels of W form a band edge, spin–orbit coupling mixes them, which can brighten a weak or forbidden transition, though not one that parity forbids, and can shrink the spread between polarisations.", "The onsets share the error of HSE06's gap. In our tests on 35 oxides of early transition metals to which it gave over 4 eV, HSE06's gap was always wider than the measured one, mostly an edge of absorption, by 1.0 eV on average.", "Coordinates of k are in the reciprocal axes of the conventional cell.", "The remaining notes are on the crystal's structure and ground state.", "In a wide-gap oxide of Ti, V, Nb, Ta, Mo or W, the gap in r²SCAN is typically 0 to 15% below the measured edge of absorption, by our tests."], "caution": "Some of these results are doubtful; see the notes after them.", "values": {"refractive_index_at_long_wavelengths": 1.89, "electronic_permittivity": 3.58, "refractive_index_at_589_nm": 1.93, "refractive_index_at_589_nm_by_polarisation": {"along b": 1.87, "nearly perpendicular to the bc plane": 1.94, "at 8° from c": 1.99}, "birefringence_at_long_wavelengths": 0.103, "birefringence_at_589_nm": 0.116, "abbe_number": 32, "onset_of_direct_absorption_at_1_per_μm_eV": 5.37, "onset_above_band_gap_eV": 0.32, "onset_of_direct_absorption_at_10_per_μm_eV": 5.72, "direct_absorption_at_589_nm_per_μm": 0, "efficiency_of_an_ideal_solar_cell_0.5_μm_thick_by_direct_absorption_percent": 0.0}, "structure": {"cell": {"a": 10.569, "b": 4.235, "c": 6.499, "beta": 124.26}, "sites": [["Ca", "4c", 0.1921, 0, 0.7394], ["W", "2a", 0, 0.0601, 0], ["O", "2a", 0, 0.4825, 0], ["O", "4c", 0.0452, 0.9807, 0.3191], ["O", "4c", 0.2108, -0.0009, 0.1251]], "relaxed_in": "r²SCAN", "starting_structure": "a calculated one from the Alexandria database"}, "ground_state": {"method": "r²SCAN", "program": "dft", "energy_above_hull_meV_per_atom": 71, "magnetic_order": "none"}, "notes_on_the_results": {"notes": ["Every transition is moved up by 1.12 eV, which makes the least direct gap 5.26 eV, as in HSE06. The band gap in HSE06 is 5.05 eV, and without phonons nothing is absorbed between the two.", "The transition across r²SCAN's least direct gap, at the zone-boundary point k = (1, 0, −0.5), is weak: its Kane energy 2|p|²/m is 0.02 eV, as a mean over polarisations. The first transition at that point whose mean Kane energy is 1 eV or more lies 0.97 eV higher.", "Some polarisation reaches 1 per μm at 5.31 eV, and at 5.54 eV all of them do, a spread of 0.23 eV.", "Up to 12 eV, the mean ε₂, smoothed, has peaks of 7.7 at 6.5 eV and 4.4 at 9.9 eV.", "Spin–orbit coupling, which is left out, narrows the least direct gap by 0.10 eV, and may move the onsets by as much.", "The remaining notes are on the crystal's structure and ground state.", "Another structure of this formula, one from the Materials Project in space group P2_1/c, lies 29 meV per atom below the crystal."]}, "run_times": {"this_property": ["HSE06 single point with band energies (8 atoms, 45 k-points, bands at 6 k-points): 58 s on 16 vCPUs (AMD EPYC).", "r²SCAN single point with independent-particle optics, 2 runs (8 atoms, 160 k-points): 18 s (1 k-point for the optics, 30 empty bands) and 10 min (41 empty bands) on 4 vCPUs (AMD EPYC).", "Together these used 57 vCPU-minutes."]}}